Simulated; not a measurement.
{"series": "CuI* + Al* → AlI* + Cu*, on the clean faces of conductors", "what_changes": "the face", "about": "These values are gathered from the members' own records, and the series may have further members that aren't given here. A pair of members is compared in the methods that have both. The methods disagree on it if two put it in opposite orders, each by more than any stated margin, and it's otherwise too close to tell if one is within that margin. Signs are counted likewise. A percentage is null where the mean size is within the margin. Agreement between methods doesn't show that they're right.", "quantities": [{"quantity": "the reaction's energy, in eV", "methods_and_checks": ["Plane-wave PAW DFT. rev-vdW-DF2 made the structures and vibrations, from starts that learned potentials proposed, and r²SCAN+rVV10, optB88-vdW and RPBE are single points on those structures. optB88-vdW is close kin to rev-vdW-DF2, so their agreement shows little, and RPBE has no dispersion, so it binds large fragments too weakly. A star marks what is adsorbed. Each fragment is alone in its cell on a clean face, where a film that grows is crowded and rough. Energies are electronic, with no zero-point energy unless they say so. Against 9 binding energies of H, O and small molecules on Ru, Rh and Ir, derived from measurements, the mean absolute error was 0.33 eV (29% of the mean size) in rev-vdW-DF2, 0.49 (43%) in r²SCAN+rVV10, 0.33 (29%) in optB88-vdW and 0.29 (25%) in RPBE. In rev-vdW-DF2, all of them were too strong. RPBE's error is mostly that of NH₃ and two alkanes, which it binds too weakly or not at all. In rev-vdW-DF2, 7 differences between them of over 0.2 eV (0.61 on average) were 25% off, and 100% had the right sign. So rev-vdW-DF2 missed our pass mark (0.2 eV and 25%, with differences under 50% off and 85% right in sign). Trends between faces are barely tested. No measured case had a halogen, a precursor or a large ligand, or was on Mo or a compound. In all 26 whole reactions that were checked against tabulated enthalpies (of metal halides, carbonyls and RuO₄), all four methods put the way from the gaseous precursor to the film too far uphill, by a mean 1.6 to 1.9 eV a molecule (47% to 57% of the mean size). Their spread doesn't show this error, and how it's shared among the steps is unknown."], "members": [{"member": "Cu(111)", "rev-vdW-DF2": -0.18, "r²SCAN+rVV10": -0.1, "optB88-vdW": -0.22, "RPBE": -0.66}, {"member": "η₂-CuAl(001)", "rev-vdW-DF2": 0.44, "r²SCAN+rVV10": 0.59, "optB88-vdW": 0.41, "RPBE": 0.47}, {"member": "θ-CuAl₂(001)", "note": "Cu* moves distant atoms of the slab by up to 0.63 Å, so its energy may include a change of the face itself.", "rev-vdW-DF2": 0.44, "r²SCAN+rVV10": 0.37, "optB88-vdW": 0.41, "RPBE": 0.55}, {"member": "θ-CuAl₂(101)", "rev-vdW-DF2": 0.1, "r²SCAN+rVV10": 0.23, "optB88-vdW": 0.05, "RPBE": -0.15}], "agreement": {"margin": 0.05, "all methods but RPBE": {"on_each_member's_sign": {"agree": 3, "disagree": 0, "too_close_to_tell": 1}, "on_each_pair's_order": {"agree": 5, "disagree": 0, "too_close_to_tell": 1}}, "all methods": {"on_each_member's_sign": {"agree": 3, "disagree": 1}, "on_each_pair's_order": {"agree": 5, "disagree": 1}}, "r²SCAN+rVV10 against rev-vdW-DF2": {"on_each_member's_sign": {"agree": 4, "disagree": 0}, "on_each_pair's_order": {"agree": 5, "disagree": 0, "too_close_to_tell": 1}, "mean_difference": 0.0725, "mean_absolute_difference_as_percent_of_the_mean_size": 37.1, "mean_absolute_difference_in_changes_between_members_as_percent_of_their_mean_size": 32.3}, "optB88-vdW against rev-vdW-DF2": {"on_each_member's_sign": {"agree": 3, "disagree": 0, "too_close_to_tell": 1}, "on_each_pair's_order": {"agree": 5, "disagree": 0, "too_close_to_tell": 1}, "mean_difference": -0.0375, "mean_absolute_difference_as_percent_of_the_mean_size": 12.9, "mean_absolute_difference_in_changes_between_members_as_percent_of_their_mean_size": 3.2}, "RPBE against rev-vdW-DF2": {"on_each_member's_sign": {"agree": 3, "disagree": 1}, "on_each_pair's_order": {"agree": 5, "disagree": 0, "too_close_to_tell": 1}, "mean_difference": -0.148, "mean_absolute_difference_as_percent_of_the_mean_size": 75.0, "mean_absolute_difference_in_changes_between_members_as_percent_of_their_mean_size": 93.2}}}, {"quantity": "the barrier, as the rise from the reactants to the highest of them, the top and the products, in eV", "methods_and_checks": ["Plane-wave PAW DFT. rev-vdW-DF2 made the structures and vibrations, from starts that learned potentials proposed, and r²SCAN+rVV10, optB88-vdW and RPBE are single points on those structures. optB88-vdW is close kin to rev-vdW-DF2, so their agreement shows little, and RPBE has no dispersion, so it binds large fragments too weakly. A star marks what is adsorbed. Each fragment is alone in its cell on a clean face, where a film that grows is crowded and rough. Energies are electronic, with no zero-point energy unless they say so. Against 15 barriers of small molecules on Ru, Rh, Ir and NiAl, derived from measurements (three are those of functionals that match molecular beams, one of them RPBE), the mean absolute error was 0.41 eV (46% of the mean size) in rev-vdW-DF2, 0.50 (55%) in r²SCAN+rVV10, 0.35 (39%) in optB88-vdW and 0.16 (18%) in RPBE. On average rev-vdW-DF2 put the 7 from the gas 0.56 eV (77%) too low, the 5 splittings on the surface 0.29 eV (31%) too low and the 3 recombinations 0.28 eV (22%) too high. In rev-vdW-DF2, 29 differences between them of over 0.2 eV (0.87 on average) were 58% off, and 86% had the right sign. So rev-vdW-DF2 missed our pass mark (0.2 eV and 25%, with differences under 50% off and 85% right in sign). RPBE met it. Trends between faces are barely tested. No measured case had a halogen, a precursor or a large ligand, or was on Mo or a silicide. In all 26 whole reactions that were checked against tabulated enthalpies (of metal halides, carbonyls and RuO₄), all four methods put the way from the gaseous precursor to the film too far uphill, by a mean 1.6 to 1.9 eV a molecule (47% to 57% of the mean size). Their spread doesn't show this error, and how it's shared among the steps is unknown."], "members": [{"member": "Cu(111)", "note": "The minimum just before the top, with the reactants side by side, lies 0.51 eV below them apart, so the barrier from there is that much higher.", "rev-vdW-DF2": 0.0, "r²SCAN+rVV10": 0.0, "optB88-vdW": 0.0, "RPBE": 0.0}, {"member": "η₂-CuAl(001)", "r²SCAN+rVV10": 0.8, "RPBE": 0.69}, {"member": "θ-CuAl₂(001)", "note": "Cu* moves distant atoms of the slab by up to 0.63 Å, so its energy may include a change of the face itself. The minimum just before the top, with the reactants side by side, lies 0.18 eV below them apart, so the barrier from there is that much higher.", "rev-vdW-DF2": 0.44, "r²SCAN+rVV10": 0.37, "optB88-vdW": 0.41, "RPBE": 0.55}, {"member": "θ-CuAl₂(101)", "rev-vdW-DF2": 0.32, "r²SCAN+rVV10": 0.52, "optB88-vdW": 0.29, "RPBE": 0.26}]}]}